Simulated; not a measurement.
{"formula": "Cs2GeSe4", "space_group": "C2/m", "property": "effective masses", "method": {"name": "r²SCAN+rVV10 without spin–orbit coupling or phonons, as the bare bands' conductivity masses, averaged over each edge's carriers at 300 K", "program": "The DFT code and BoltzTraP2 26.3.1", "known_error": "In our tests against HSE06 with spin–orbit coupling, r²SCAN's mean masses were 8% off for the electrons of 12 semiconductors and 13% off for the holes of nine, which were mostly too light."}, "notes": ["A carrier's mass is the harmonic mean over directions.", "The distance to the next band is the least at one k-point, among the states within 0.1 eV of the edge.", "Coordinates of k are in the reciprocal axes of the conventional cell.", "The remaining notes are on the crystal's structure and ground state.", "The gap in r²SCAN+rVV10 is typically 20 to 30% too narrow, by our tests."], "caution": "The crystal's structure or ground state is in some doubt; see the notes after the results.", "values": {"electron_mass_mₑ": 0.97, "electron_masses_by_direction_mₑ": {"along b": 0.46, "at 3° from c": 1.4, "at 3° from the normal to the bc plane": 4.0}, "electron_density_of_states_mass_mₑ": 2.4, "effective_density_of_conduction_states_at_300_K_per_cm3": 9.1e+19, "conduction_bottom_at": "near k = (0.17, 0, 0.01)", "distance_to_the_next_conduction_band_eV": 0.1, "hole_mass_mₑ": 0.92, "hole_masses_by_direction_mₑ": {"along b": 0.35, "along a": 2.7, "normal to the ab plane": 15}, "hole_density_of_states_mass_mₑ": 1.8, "effective_density_of_valence_states_at_300_K_per_cm3": 6e+19, "valence_top_at": "zone-boundary point k = (1, 0, 0)", "distance_to_the_next_valence_band_eV": 0.23}, "structure": {"cell": {"a": 15.293, "b": 7.615, "c": 10.082, "beta": 121.8}, "sites": [["Cs", "4i", 0.0897, 0, 0.3555], ["Cs", "4i", 0.3407, 0, 0.2157], ["Ge", "4i", 0.3415, 0, 0.7966], ["Se", "4i", 0.182, 0, 0.7689], ["Se", "4i", 0.3736, 0, 0.5995], ["Se", "8j", 0.0863, 0.2489, 0.0319]], "relaxed_in": "r²SCAN+rVV10", "starting_structure": "a calculated one from the Materials Project"}, "ground_state": {"method": "r²SCAN+rVV10", "program": "dft", "energy_above_hull_meV_per_atom": 0, "magnetic_order": "none"}, "notes_on_the_results": {"notes": ["The remaining notes are on the crystal's structure and ground state.", "Learned potentials relaxed some other structures of this formula and put them higher, and DFT didn't calculate them, so one may still be lower."]}, "run_times": {"this_property": ["r²SCAN+rVV10 single point with band energies, 6 runs (14 atoms, 24 k-points): from 9 s (bands at 35 k-points) to 46 s (bands at 320 k-points) on 16 vCPUs, summing to 3.0 min.", "r²SCAN+rVV10 single point with band energies (14 atoms, 24 k-points, bands at 1 k-point): 15 s on 4 vCPUs (AMD EPYC).", "BoltzTraP2, band interpolation and Boltzmann transport (14 atoms, 7 bands, 735 irreducible k-points): 15 s on 4 vCPUs (Intel Xeon).", "Together these used 50 vCPU-minutes."]}}